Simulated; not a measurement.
{"formula": "GaN", "space_group": "P6_3mc", "property": "point defect", "of": {"defect": "W on Ga's site"}, "method": {"name": "HSE06 supercell at one k-point, with the atoms relaxed from where r²SCAN left them after a search in PBEsol, and corrected for its size, with r²SCAN's changes of energy in a larger supercell of 140 atoms", "program": "VASP 6.6.1, with our DFT code for the band gap and the permittivities, and pydefect 0.10.1 for the correction", "known_error": "Twelve levels of V to Ni in five semiconductors, none an oxide or halide, lay 0.2 eV too near the valence band on average and up to 0.75; those tests had no larger supercell, no relaxation in the hybrid and no 4d or 5d guest. This method failed a later check on impurities of many sorts, though it would have passed without the cases in Ge. It missed 11 of 52 measured levels, and we allowed at most a fifth. With each missed one put at a band edge, it was off by 17% of the gap on average, and a guess of mid-gap by 24%. That leaves out 54 more, which it hadn't settled or hadn't been run for. Of the 33 in hosts other than Ge it missed 2, and was off by 9%, against that guess's 24%."}, "notes": ["Charges from +3 to +1 were calculated, in a supercell of 72 atoms whose images lie 9.5 Å apart. There, at one mean-value k-point, away from Γ, VASP relaxed eleven defect structures with PBEsol, and then, with r²SCAN, the best at each charge that the defect held. A relaxation stops, often at its first step in the second functional, once it is predicted to gain under 4 meV more in the first or 8 meV in the second, and that gain is counted. One that runs out of steps may have up to 50 meV left. The size correction (after Kumagai and Oba) uses a static permittivity of 9.6 to 10.6 by axis.", "Where W has a partly filled d or f shell, its levels are less sure, since its starting structures and spins come from semilocal functionals, and a hybrid too can misplace such a shell.", "Each charge's spin was chosen at a k-point that splits degenerate levels, and in PBEsol unless another came close there, so a higher one may be the true one. Only the nearest neighbours are listed, so longer bonds may be left out.", "Spin–orbit coupling is left out, though it is strong in the 5d shell of W, so any level or spin that involves that shell is less sure.", "The remaining notes are on the crystal's structure and ground state.", "The gap in r²SCAN is typically 20 to 30% too narrow, by our tests."], "caution": "Some of these results are doubtful; see the notes after them.", "structure": {"cell": {"a": 3.183, "c": 5.183}, "sites": [["Ga", "2b", "1/3", "2/3", 0], ["N", "2b", "1/3", "2/3", 0.3768]], "relaxed_in": "r²SCAN", "starting_structure": "a calculated one from the Materials Project"}, "values": {"host_band_gap_eV": 3.2, "stable_charges": [3, 2, 1, 0], "further_charges_may_be_stable": true, "transition_levels": [{"charges": "+3/+2", "above_valence_band_eV": 1.44, "below_conduction_band_eV": 1.76}, {"charges": "+2/+1", "above_valence_band_eV": 1.9, "below_conduction_band_eV": 1.29}, {"charges": "+1/0", "above_valence_band_eV": null, "below_conduction_band_eV": null}], "capture_of_a_carrier": {"charge_before": 3, "captures": "electron", "zero_phonon_line_eV": 1.76, "relaxation_energy_eV": 0.59, "mean_phonon_energy_meV": 92, "huang_rhys_factor": 6.4, "classical_barrier_to_nonradiative_capture_eV": 0.58, "emission_peak_if_radiative_eV": 1.17, "emission_width_at_300_K_eV": 0.56}}, "ground_state": {"method": "r²SCAN", "program": "our DFT code", "energy_above_hull_meV_per_atom": 0, "magnetic_order": "none"}, "notes_on_the_results": {"notes": ["VASP then relaxed the perfect cell and three of the defect's structures in HSE06, on the same lattice. The perfect cell's atoms hardly moved. The valence-band top is the perfect cell's highest level, moved by r²SCAN's step from its k-point to the true top, and the gap of 3.2 eV is HSE06's by our DFT code.", "With r²SCAN, VASP also relaxed the states that are stable or nearly so in a larger supercell, of 140 atoms whose images lie 12.2 Å apart, and corrected them likewise. That changed their energies by −0.05 eV at +3, +0.08 eV at +2 and +0.08 eV at +1. HSE06 wasn't run in that cell, and its energies at those charges are given the same changes. A still larger cell might move a level by up to as much again, either way.", "As the Fermi level rises through the gap, the defect's charge goes from +3 to +2, then +1, then 0. (+3/+2) lies 1.44 eV above the valence-band top and 1.76 eV below the conduction-band bottom. (+2/+1) lies 1.90 eV above the valence-band top and 1.29 eV below the conduction-band bottom. (+1/0) isn't settled: at a charge of 0, a further electron may well be held like the one before it, but this method can't show by how much. It isn't known whether the defect can turn negative.", "Counting from the valence-band top, the study from r²SCAN's energies, in the same gap, has (+3/+2) at 1.50 eV; (+2/+1) at 1.92 eV; (+1/0) not settled.", "At a charge of +3, it has 4 N at 1.87 Å, where Ga had 4 N at 1.95 Å. At a charge of +2, with one unpaired electron and 84% of the atoms' spin on one W, it has 4 N at 1.91 to 1.94 Å, where Ga had 4 N at 1.95 Å. At a charge of +1, with two unpaired electrons and 86% of the atoms' spin on one W, it has 4 N at 1.96 to 2.02 Å, where Ga had 4 N at 1.95 Å.", "The defect's own relaxation in HSE06 gained 0.02 eV at +3, 0.02 eV at +2 and 0.01 eV at +1.", "At a charge of +3 the defect can capture an electron from the conduction-band bottom, which frees 1.76 eV. The atoms then move, by 1.2 amu^½ Å in mass-weighted distance, and give 0.59 eV to phonons, so the emission peaks at 1.17 eV. Of that relaxation, 0.15 eV is the correction for the cell's size, mostly for the ions' polarisation beyond it. The motion and its forces are only those within the cell. By the forces that set off that motion, the phonons' mean energy is 92 meV, and so the Huang–Rhys factor is 6.4. That makes the band 0.55 eV wide at half its height in the cold, and 0.56 eV at 300 K. The two states' parabolas cross 0.58 eV up, which is the classical barrier to capture without light. Any error in HSE06's gap passes into these energies. Stiff modes rule the phonons' mean energy, so the Huang–Rhys factor is a lower bound. This isn't the light of a transition within W's own d or f shells, which wasn't calculated. In our one test, HSE06 put the emission of C in GaN 0.6 eV too low.", "HSE06 often makes so wide a gap too narrow, by a few tenths of an eV or, in the widest, by over 2 eV, so levels may lie further from one edge or both than is given, and one just inside the true gap may be missed.", "The functionals r²SCAN, HSE06 and DD-RSH-CAM agree that this defect can turn positive (a donor level), and that it is stable at a charge of +3, +2, +1 and 0. A level counts here however deep it is, and needn't dope the crystal. Further charges may be stable in each. Of the levels that can be compared, (+3/+2) differs most: r²SCAN, HSE06 and DD-RSH-CAM put it 47%, 45% and 48% of the way up their gaps, and differ by 3% of the gap. Levels that aren't settled in r²SCAN, HSE06 or DD-RSH-CAM are left out of this comparison, and the functionals may differ more on those. These results aren't independent: each hybrid starts from r²SCAN's structures and spins and tries no other charge, and r²SCAN takes HSE06's band edges.", "Across a series of dopants on Ga's site in this crystal, r²SCAN, HSE06 and DD-RSH-CAM mostly agree on the trend of the levels that all three give as values. Among 13 dopants, 24 pairs of those levels have the same charges and lie at least 5% of the gap apart in some functional, and all three put 23 of these pairs in the same order. That leaves out any level that one of them doesn't settle, on which they may agree less. On whether a dopant can turn positive, negative, both or neither anywhere in the gap, they agree for 11 of the 13 whose stable charges all three give."]}, "run_times": {"this_property": ["Our DFT code, r²SCAN single point (4 atoms, 245 k-points): 5 s on 4 vCPUs (AMD EPYC).", "Our DFT code, HSE06 single point (4 atoms, 245 k-points): 9 s on 16 vCPUs (AMD EPYC).", "Our DFT code, r²SCAN single point with band energies (4 atoms, 486 k-points, bands at 4 k-points): 3 s on 4 vCPUs (AMD EPYC).", "Our DFT code, r²SCAN DFPT Γ-point phonons, permittivity and Born charges with their ground state (4 atoms, 486 k-points, further k-points of its own for the field's response): 17 s on 4 vCPUs (AMD EPYC).", "pydefect, finite-size charge corrections, 22 runs: 1 to 4 s each on 4 vCPUs (AMD EPYC), summing to 54 s.", "Its runs, timed or not, include those on the perfect crystal, and the semilocal search for the defect's structures."]}}